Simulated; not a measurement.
{"material": "amorphous MgAl₂O₄", "defect": "Cl in place of O", "method": "These results are calculated by density functional theory, in the hybrid HSE06 unless a key names another functional. The film is modelled by 6 periodic cells, with no surface, which were chosen from 8 for a low energy and a wide gap. First the learned potential PET-MAD-S 1.6 quenched them from the melt at about 60 K/ps, with springs to keep hot anions from pairing. r²SCAN then aged each by keeping whichever of over 100 local disturbances lowered it, and r²SCAN+rVV10 relaxed it to zero stress. Plain r²SCAN then relaxed its atoms once more. Each site is a random O atom of a cell. The film only relaxes about the defect, and isn't melted or annealed with it, so an impurity that was there during growth may be bonded otherwise. Our plane-wave PAW DFT code relaxed each charge at fixed volume and spin, first in r²SCAN (500 eV) from distorted starts and from the neighbouring charges' structures, and then in HSE06 (450 eV) from the best of those, at the k-point (¼, ¼, ¼), with Γ too for the band edges. Spin–orbit coupling and zero-point motion are left out. Charged cells have Kumagai and Oba's correction, and vertical levels that of Gake et al., both in our own code, with the film's dielectric constants from perturbation theory in r²SCAN, at Γ in one to three of its cells.", "known_error": "In our tests, mostly on vacancies, H and main-group guests in oxides and nitrides, a site's thermodynamic level in HSE06 moved by 0.05 eV in VASP at the same structures (root mean square), by 0.2 in a cell four times as large, and by 0.2 with 60% more starts, which moved a mean of six sites by 0.1. Most hardly moved, and a few by 1 eV or more. Those starts moved HSE06's vertical levels by 0.4 eV, and formation energies in both HSE06 and r²SCAN by 0.2, apart from two sites in Si₃N₄. Where we compared them, HSE06's gaps of such cells lay from about 1.5 eV under measured ones (SiO₂ and AlN) to about 1 over (Nb₂O₅), so whether a level near an edge is in a real film's gap isn't settled.", "check_against_measurements": "In HSE06, eleven vertical levels in amorphous oxides were 0.9 eV from measured absorption, photoemission and detrapping energies (root mean square), which misses our bar of 0.6, though an absorption also has the attraction that these leave out. The error in a change was 1.2 eV, against 2.1 for predicting none. HSE06's thermodynamic levels in two silicate glasses failed against redox potentials in melts: under 80% of pairs were in order, and changes were worse than predicting none. A melt compensates each charge and these cells don't, and the errors follow the defect's charge, by about 1 eV for each unit.", "definitions": "A level is the Fermi level at which two relaxed charges are equal in energy, whatever barrier lies between them. A vertical level keeps the atoms of its first charge, and has no attraction between electron and hole. Each method's edges are its own highest filled and lowest empty levels of the same cell with nothing added. They can be tail states, and they and the film's own traps can lie on the miscoordinated atoms that a fast quench leaves. U is the level at which a charge gains an electron less that at which it loses one. It is given only at sites where every carrier is on or beside the defect, so its mean needn't be the difference of the mean levels. A carrier counts as spread if under about half of it lies in a sphere of 15 atoms' volume. So small a cell can't hold a shallow, hydrogen-like state. A state with no unpaired electron is spin-restricted. Each method has its own state of each charge, which is the lowest that it found, except that one with a spread carrier has to be 0.7 eV lower to count, and one with a carrier trapped elsewhere 0.5 eV. Charges that weren't tried can be lower, as the film itself can trap further carriers. A bond is any contact within 0.45 Å of the covalent radii's sum that no third atom bridges at over 80°. Formation energies have the Fermi level at the method's own valence edge, and exchange atoms with Cl₂ molecules and O₂ molecules. They leave out what the glass itself gained, where undoing the defect shows a gain. An atom's spin or share is that in its Voronoi cell.", "charges_tried": ["+1", "0", "−1"], "site": "6 of 6", "place_angstrom": [8.17, 1.18, 1.26], "bonds_of_the_O_that_was_there_in_r2scan": "Al at 1.73, Al at 1.76, Mg at 2.21 Å", "the_host_cells_atoms_by_number_of_bonds_in_r2scan": {"Al": {"4": 23, "5": 6, "6": 1}, "Mg": {"4": 3, "5": 10, "6": 2}, "O": {"2": 1, "3": 36, "4": 23}}, "structure_before_relaxing_made_from_the_r2scan_host": {"lattice_angstrom": [[10.777, 0.455, 0.009], [0.46, 10.719, 0.26], [0.009, 0.255, 10.437]], "positions_angstrom": {"Al1": [5.58, 5.84, 9.17], "Al2": [3.42, 5.68, 2.55], "Al3": [3.19, 7.6, 10.4], "Al4": [10.91, 7.43, 4.45], "Al5": [8.45, 6.9, 9.33], "Al6": [9.54, 1.16, 0.2], "Al7": [2.92, 4.73, 9.94], "Al8": [7.82, 10.44, 2.09], "Al9": [3.44, 0.63, 5.79], "Al10": [1.06, 5.34, 6.93], "Al11": [5.1, 0.59, 8.4], "Al12": [5.46, 10.96, 3.28], "Al13": [1.21, 2.28, 7.05], "Al14": [6.69, 5.85, 2.71], "Al15": [5.14, 2.85, 4.36], "Al16": [1.05, 9.65, 5.52], "Al17": [4.01, 3.77, 7.15], "Al18": [10.53, 1.83, 4.26], "Al19": [8.96, 7.82, 1.98], "Al20": [1.14, 8.8, 1.33], "Al21": [8.56, 9.92, 9.48], "Al22": [2.88, 5.2, 4.97], "Al23": [10.39, 8.37, 7.39], "Al24": [2.62, 1.91, 9.52], "Al25": [9.21, 4.4, 7.42], "Al26": [1.63, 0.43, 1.91], "Al27": [6.62, 8.29, 3.85], "Al28": [11.25, 3.87, 10.9], "Al29": [7.09, 1.99, 6.51], "Al30": [5.28, 3.91, 1.31], "Mg31": [6.42, 8.4, 0.44], "Mg32": [6.76, 9.64, 7.0], "Mg33": [8.61, 10.13, 4.85], "Mg34": [3.24, 8.6, 4.04], "Mg35": [9.54, 4.7, 3.35], "Mg36": [6.44, 4.97, 5.8], "Mg37": [7.59, 2.41, 3.0], "Mg38": [1.14, 10.15, 9.04], "Mg39": [9.51, 1.0, 7.07], "Mg40": [8.37, 6.99, 5.31], "Mg41": [8.75, 4.52, 0.59], "Mg42": [4.3, 10.02, 1.06], "Mg43": [0.45, 5.89, 0.9], "Mg44": [6.89, 3.56, 8.7], "Mg45": [2.75, 2.63, 2.42], "O46": [10.46, 10.87, 4.7], "O47": [2.54, 9.39, 2.22], "O48": [1.3, 1.29, 8.51], "O49": [1.77, 8.66, 10.11], "O50": [1.33, 8.23, 4.53], "O51": [3.48, 6.61, 4.06], "O52": [3.31, 3.4, 8.81], "O53": [2.79, 4.26, 3.44], "O54": [5.02, 10.57, 7.17], "O55": [6.17, 4.46, 10.26], "O56": [7.74, 4.51, 2.29], "O57": [11.22, 9.96, 7.28], "O58": [10.61, 4.61, 1.73], "O59": [6.79, 0.56, 3.42], "O60": [9.0, 8.45, 8.53], "O61": [0.23, 3.79, 7.29], "O62": [2.77, 5.04, 6.8], "O63": [7.05, 7.43, 2.1], "O64": [9.5, 6.68, 3.57], "O65": [8.37, 9.09, 3.19], "O66": [1.2, 4.74, 10.0], "O67": [4.53, 8.32, 0.25], "O68": [2.71, 10.2, 5.5], "O69": [9.26, 2.89, 3.88], "O70": [8.2, 11.1, 6.63], "O71": [6.72, 2.97, 5.14], "O72": [2.91, 2.23, 6.52], "O73": [7.25, 8.64, 5.49], "O74": [3.59, 3.76, 0.94], "O75": [3.87, 0.73, 9.61], "O76": [3.85, 6.18, 9.47], "O77": [6.9, 10.19, 9.01], "O78": [8.41, 9.19, 0.7], "O79": [9.37, 0.44, 9.09], "O80": [1.0, 5.57, 5.15], "O81": [8.39, 5.31, 6.21], "O82": [0.62, 10.52, 1.11], "O83": [8.37, 2.8, 7.48], "O84": [9.88, 8.12, 5.76], "O85": [5.13, 9.24, 3.8], "O86": [0.14, 1.45, 6.0], "O87": [4.4, 1.28, 4.47], "O88": [6.14, 10.24, 1.61], "O89": [1.12, 1.51, 3.17], "O90": [9.79, 3.11, 10.33], "O91": [4.51, 4.16, 5.38], "O92": [5.55, 2.85, 2.65], "O93": [6.62, 6.41, 4.37], "O94": [2.45, 6.37, 1.26], "O95": [9.14, 6.56, 0.51], "O96": [6.7, 7.16, 9.39], "O97": [1.72, 1.91, 0.62], "O98": [0.48, 6.57, 7.94], "O99": [3.46, 0.77, 2.1], "O100": [5.12, 5.5, 2.06], "O101": [5.79, 2.13, 7.78], "O102": [8.58, 5.16, 8.91], "O103": [5.59, 4.83, 7.69], "O104": [10.78, 8.09, 1.86], "Cl105": [8.17, 1.18, 1.26]}}, "gap_in_hse06_ev": 5.0, "gap_in_r2scan_ev": 3.91, "levels": [{"charges": "+1/0", "above_valence_edge_in_hse06_ev": 4.42, "below_conduction_edge_in_hse06_ev": 0.58, "above_valence_edge_in_r2scan_ev": 3.44, "notes_on_hse06": ["Here the spin changes on the atoms beside the Cl, and hardly on the Cl itself."]}, {"charges": "0/−1", "above_valence_edge_in_hse06_ev": 3.62, "below_conduction_edge_in_hse06_ev": 1.38, "above_valence_edge_in_r2scan_ev": 2.84, "notes_on_hse06": ["Here a carrier lies mainly on the film's atoms beyond the defect's first neighbours at charge −1, in a trap that the film has anyway or that the defect made."]}, {"charges": "+1/−1", "above_valence_edge_in_hse06_ev": 4.02, "below_conduction_edge_in_hse06_ev": 0.98, "above_valence_edge_in_r2scan_ev": 3.14, "notes_on_hse06": ["Here a carrier lies mainly on the film's atoms beyond the defect's first neighbours at charge −1, in a trap that the film has anyway or that the defect made."]}], "vertical_levels": [{"from_charge": "0", "to_charge": "+1", "above_valence_edge_in_hse06_ev": 1.51, "below_conduction_edge_in_hse06_ev": 3.5}, {"from_charge": "0", "to_charge": "−1", "above_valence_edge_in_hse06_ev": 5.28, "below_conduction_edge_in_hse06_ev": -0.27, "notes_on_hse06": ["Here it lies within the conduction band."]}], "states_in_hse06": [{"charge": "+1", "unpaired_electrons": 0, "lowest_of_the_charges_tried_at_fermi_levels": "below 4.02 eV", "formation_energy_in_hse06_ev": -0.44, "formation_energy_in_r2scan_ev": 0.45, "correction_included_in_hse06_ev": 0.23, "bonds_of_the_added_Cl": "Al at 2.33, Mg at 2.70, Mg at 2.83 Å", "other_minima": [{"uncorrected_energy_over_this_in_hse06_ev": 0.19, "unpaired_electrons": 0}], "unpaired_electrons_tried_in_either_method": [0], "starts": {"HSE06": 2, "r²SCAN": 8}, "largest_force_ev_per_angstrom": 0.009, "relaxed_positions_of_atoms_that_moved_over_0.15_angstrom": {"Al2": [3.44, 5.45, 2.51], "Al3": [3.3, 7.52, 10.49], "Al6": [10.35, 1.31, -0.69], "Al10": [1.16, 5.44, 6.99], "Al13": [1.12, 2.43, 7.09], "Al19": [9.12, 7.97, 1.95], "Al20": [1.18, 8.9, 0.9], "Al27": [6.25, 8.13, 4.03], "Mg31": [6.45, 8.3, 0.6], "Mg33": [8.57, 10.25, 4.68], "Mg34": [3.1, 8.34, 3.66], "Mg37": [7.46, 2.57, 3.23], "Mg38": [2.07, 8.9, 7.93], "Mg39": [9.56, 0.85, 6.86], "Mg44": [6.81, 3.38, 8.83], "O46": [10.43, 10.97, 4.84], "O47": [2.49, 9.35, 2.02], "O48": [1.04, 1.54, 8.65], "O49": [2.06, 8.63, 9.85], "O51": [3.47, 6.47, 4.0], "O52": [3.4, 3.38, 8.94], "O53": [2.85, 4.08, 3.54], "O57": [11.12, 9.89, 7.17], "O61": [0.18, 3.98, 7.33], "O63": [7.08, 7.6, 2.43], "O64": [9.63, 6.78, 3.49], "O65": [8.9, 9.43, 2.97], "O67": [4.61, 8.23, 0.37], "O68": [2.59, 10.05, 6.12], "O72": [2.86, 2.15, 6.7], "O73": [7.29, 8.71, 5.32], "O74": [3.62, 3.92, 1.08], "O75": [3.77, 0.65, 9.5], "O77": [6.94, 10.26, 8.87], "O78": [8.28, 9.22, 0.62], "O79": [9.31, 0.52, 8.84], "O82": [0.72, 10.62, 0.87], "O83": [8.26, 2.91, 7.51], "O84": [9.88, 7.88, 5.86], "O85": [4.88, 9.2, 3.93], "O86": [0.09, 1.64, 5.99], "O87": [4.27, 1.21, 4.49], "O88": [6.06, 10.07, 1.73], "O89": [1.16, 1.34, 3.21], "O93": [6.47, 6.36, 4.48], "O95": [8.97, 6.57, 0.64], "O98": [1.01, 6.97, 7.79], "O101": [5.66, 2.14, 7.7], "O102": [8.67, 5.31, 8.91], "O104": [10.82, 8.19, 1.39], "Cl105": [7.44, 1.63, 0.56]}}, {"charge": "0", "unpaired_electrons": 1, "carriers": "on or beside the defect", "formation_energy_in_hse06_ev": 3.98, "formation_energy_in_r2scan_ev": 3.88, "bonds_of_the_added_Cl": "Mg at 2.40, Al at 2.63, Al at 2.66 Å", "atoms_with_most_spin": [{"atom": "Al6", "spin": 0.37, "from_the_added_atom_angstrom": 2.6, "bonds": "O at 1.74, O at 1.79, O at 1.84, Cl at 2.63 Å"}, {"atom": "Al8", "spin": 0.26, "from_the_added_atom_angstrom": 2.7, "bonds": "O at 1.76, O at 1.80, O at 1.84, O at 1.90, Cl at 2.66 Å"}], "unpaired_electrons_tried_in_either_method": [1], "starts": {"HSE06": 1, "r²SCAN": 21}, "largest_force_ev_per_angstrom": 0.031, "relaxed_positions_of_atoms_that_moved_over_0.15_angstrom": {"Mg37": [7.5, 2.62, 3.24], "O55": [6.13, 4.66, 10.27], "O59": [6.89, 0.68, 3.2], "O70": [8.16, 11.19, 6.52], "O77": [6.93, 10.25, 8.86], "O90": [9.75, 3.01, 10.56], "O101": [5.64, 2.22, 7.61], "Cl105": [6.96, 1.68, 0.07]}}, {"charge": "−1", "unpaired_electrons": 0, "carriers": "some trapped elsewhere in the film", "lowest_of_the_charges_tried_at_fermi_levels": "above 4.02 eV", "formation_energy_in_hse06_ev": 7.6, "formation_energy_in_r2scan_ev": 6.72, "correction_included_in_hse06_ev": 0.11, "bonds_of_the_added_Cl": "Mg at 2.34, Al at 2.60 Å", "shortest_new_or_shortened_unbridged_contacts_between_the_films_cations": ["Al6–Al8 at 2.66 Å"], "trapped_pairs": [{"what": "a pair of electrons", "mainly_on": [{"atom": "Al6", "share": 0.34, "from_the_added_atom_angstrom": 3.2, "bonds": "O at 1.78, O at 1.83, O at 1.94, Al at 2.66 Å"}, {"atom": "Al8", "share": 0.25, "from_the_added_atom_angstrom": 3.0, "bonds": "O at 1.80, O at 1.84, O at 1.89, O at 2.02, Al at 2.66 Å"}]}], "unpaired_electrons_tried_in_either_method": [0, 2], "starts": {"HSE06": 3, "r²SCAN": 28}, "largest_force_ev_per_angstrom": 0.024, "relaxed_positions_of_atoms_that_moved_over_0.15_angstrom": {"Al1": [5.54, 6.0, 9.14], "Al6": [9.4, 1.0, 0.4], "Al8": [7.92, 10.47, 1.98], "Mg37": [7.51, 2.6, 3.22], "O55": [6.23, 4.84, 10.29], "O59": [6.86, 0.67, 3.26], "O70": [8.17, 11.23, 6.51], "O77": [6.95, 10.33, 8.86], "O78": [8.32, 9.04, 0.61], "O90": [9.67, 3.0, 10.57], "O96": [6.7, 7.31, 9.27], "O101": [5.58, 2.28, 7.53], "Cl105": [6.29, 1.84, 0.0]}}]}